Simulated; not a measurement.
{"formula": "FrKI2", "space_group": "R-3m", "property": "band gap", "method": {"name": "HSE06, without phonons or spin–orbit coupling, but for the values that name the coupling", "program": "dft"}, "notes": ["The change that spin–orbit coupling makes to the gap is from HSE06 made self-consistent with it.", "The remaining notes are on the crystal's structure and ground state.", "Nearly all the compounds of Fr from which the hull is built are copies of like elements' compounds, so a missing competing phase is likelier than usual."], "values": {"band_gap_eV": 4.65, "gap_type": "direct", "valence_top_at": "Γ", "conduction_bottom_at": "Γ", "least_direct_gap_eV": 4.65, "band_gap_with_spin_orbit_eV": 4.29, "least_direct_gap_with_spin_orbit_eV": 4.29}, "structure": {"cell": {"a": 5.177, "c": 26.215}, "sites": [["Fr", "3a", 0, 0, 0], ["K", "3b", 0, 0, 0.5], ["I", "6c", 0, 0, 0.2393]], "relaxed_in": "r²SCAN+rVV10", "starting_structure": "a guess, made by putting other elements into another crystal's structure, with its cell estimated from like compounds, by learned potentials and a fit to DFT's volumes"}, "ground_state": {"method": "r²SCAN+rVV10", "program": "dft", "energy_above_hull_meV_per_atom": 38, "band_gap_eV": 4.13, "band_gap_with_spin_orbit_eV": 3.81, "magnetic_order": "none"}, "notes_on_the_results": {"on_the_method": {"known_error": "In our tests on ten ionic halides to which it gave 4 to 6 eV, HSE06 was 1.1 to 2.6 eV narrower than the measured band gap."}}, "run_times": {"this_property": ["HSE06 single point, 2 runs (4 atoms): 5 s (25 k-points) and 7 s (32 k-points) on 16 vCPUs (Intel Xeon).", "HSE06+SOC single point (4 atoms, 25 k-points): 2.2 min on 16 vCPUs (Intel Xeon).", "Together these used 39 vCPU-minutes."]}}